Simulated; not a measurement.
{"formula": "Cu3Ta7O19", "space_group": "P6_3/m", "property": "electronic permittivity and Born charges", "method": {"name": "HSE06 perturbation theory, with the ions held, on the structure from r²SCAN", "program": "dft", "known_error": "In our tests of HSE06 on 19 crystals without moments, the electronic permittivity was typically 2% from the measured one, and at worst 35% too low."}, "notes": ["The indices and the reflectance, at normal incidence, hold well below the gap and above the vibrations, and the polarisability is by Clausius and Mossotti's relation. A single permittivity is a mean over directions, and the single index and the reflectance follow from the mean electronic permittivity. The principal indices are listed lowest first, and the birefringence is their spread.", "Tensors have x along a and y in the plane of a and b, and a Born tensor is that of the atom at its site's listed position, with a row for each direction of the field. An element's sites are numbered in the structure's order.", "The structure's stability wasn't tested in HSE06.", "The values leave out spin–orbit coupling.", "The remaining notes are on the crystal's structure and ground state.", "r²SCAN binds monovalent Cu in oxides too weakly against divalent Cu and the metal, by about 0.1 eV for each Cu atom in our test against measurement. So it makes Cu₂O unstable against CuO and Cu, though the real one is stable.", "r²SCAN puts Cu's and Ag's filled d levels too high, so such a compound's gap is typically 0.8 to 1.5 eV too narrow, and can close."], "caution": "Some of these results are doubtful; see the notes after them.", "structure": {"cell": {"a": 6.229, "c": 20.213}, "sites": [["Cu", "6g", 0.5, 0, 0], ["Ta", "2b", 0, 0, 0], ["Ta", "12i", 0.0295, 0.3354, 0.1566], ["O", "4e", 0, 0, 0.1623], ["O", "4f", "1/3", "2/3", 0.1376], ["O", "6h", 0.0749, 0.362, 0.25], ["O", "12i", 0.029, 0.2773, 0.0563], ["O", "12i", 0.0855, 0.4196, 0.6543]], "relaxed_in": "r²SCAN", "starting_structure": "a calculated one from the Materials Project"}, "values": {"electronic_permittivity": 5.22, "refractive_index": 2.28, "principal_refractive_indices": [2.269, 2.269, 2.315], "birefringence": 0.046, "reflectance_below_the_gap": 0.153, "electronic_polarisability_Å3_per_formula_unit": 47.4, "electronic_permittivity_tensor": [[5.15, 0, 0], [0, 5.15, 0], [0, 0, 5.36]], "born_charges_e": [{"site": "Cu", "mean": 0.87, "tensor": [[1.11, -0.1, -0.08], [-0.07, 0.6, -0.1], [-0.03, -0.14, 0.9]]}, {"site": "Ta1", "mean": 7.64, "tensor": [[7.54, -0.28, 0], [0.28, 7.54, 0], [0, 0, 7.85]]}, {"site": "Ta2", "mean": 7.42, "tensor": [[6.62, -0.07, -0.36], [-0.09, 7.6, 0.36], [0.32, 0.44, 8.03]]}, {"site": "O1", "mean": -2.84, "tensor": [[-3.55, 0.29, 0], [-0.29, -3.55, 0], [0, 0, -1.42]]}, {"site": "O2", "mean": -2.84, "tensor": [[-3.55, -0.2, 0], [0.2, -3.55, 0], [0, 0, -1.41]]}, {"site": "O3", "mean": -3.05, "tensor": [[-1.16, 0.01, 0], [-0.02, -1.25, 0], [0, 0, -6.75]]}, {"site": "O4", "mean": -2.81, "tensor": [[-1.7, 0.51, 0.6], [0.39, -2.56, -0.94], [0.56, -1.17, -4.17]]}, {"site": "O5", "mean": -2.9, "tensor": [[-4.31, 1.25, -0.09], [1.37, -3.09, -0.04], [0.07, -0.06, -1.3]]}]}, "ground_state": {"method": "r²SCAN", "program": "dft", "energy_above_hull_meV_per_atom": 20, "magnetic_order": "none"}, "notes_on_the_results": {"notes": ["Where the gap without exact exchange is narrow or closed, as it is here, HSE06's electronic permittivity can be far off."]}, "run_times": {"this_property": ["HSE06 single point (58 atoms, 9 k-points): 55 s on 16 vCPUs (AMD EPYC).", "HSE06 DFPT permittivity and Born charges with their ground state (58 atoms, 9 k-points): 29 min on 32 vCPUs (AMD EPYC).", "Together these used 16 vCPU-hours."]}}